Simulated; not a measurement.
{"formula": "Pd6Ag5Au", "space_group": "C2/m", "property": "Mössbauer parameters", "of": {"nucleus": "197Au"}, "method": {"name": "r²SCAN", "program": "dft", "known_error": "Those of linear gold(I) were 11 to 38% too small, and those of square-planar gold(III) up to 1.9 mm/s off, most of all where the measured one is near zero."}, "notes": ["Spin–orbit coupling is left out, which can move the gradients at and beside Au. In our tests it moved some heavy elements' by next to nothing, and Bi's in Bi₂Se₃ by over half."], "structure": {"cell": {"a": 4.9, "b": 8.487, "c": 9.375, "beta": 100.11}, "sites": [["Pd", "4i", 0.2512, 0, 0.7505], ["Pd", "8j", 0.2497, 0.3338, 0.7503], ["Ag", "2a", 0, 0, 0], ["Ag", "4g", 0, 0.3329, 0], ["Ag", "4h", 0, 0.1667, 0.5], ["Au", "2d", 0, 0.5, 0.5]], "relaxed_in": "r²SCAN", "starting_structure": "a calculated one from the Alexandria database"}, "values": {"sites": {"Au": {"isomer_shift_mm_per_s": null, "quadrupole_splitting_mm_per_s": -0.68, "Vzz_1e21_V_per_m2": -6.45, "asymmetry": 0.05, "Vzz_axis": "at 35° to its shortest bond (to Pd)"}}}, "ground_state": {"method": "r²SCAN", "program": "dft", "energy_above_hull_meV_per_atom": 1, "magnetic_order": "none"}, "notes_on_the_results": {"notes": ["The parameters are for atoms at rest. Velocities are for the γ ray of 77.3 keV. The splitting has the sign of eQVzz, for the ground level's tabulated quadrupole moment Q of +547 mb (Stone, IAEA, INDC(NDS)-0833, 2021).", "At Au the isomer shift comes out as +0.92 mm/s.", "By Löwdin's projections in the DFT code, Au's d orbitals hold 9.77 electrons, and dxy + dx²−y² − (dxz + dyz)/2 − dz² is +0.02, with z along the axis of Vzz. These counts move charge from anions to cations, so they compare only between sites with like neighbours, and to about 0.03 electron. A positive imbalance makes Vzz more positive, but uneven p orbitals, which aren't counted, often outweigh it.", "The isomer shift is against a source in Pt, from the density at the nucleus by a straight line that is fitted to the measured shifts of 12 sites. It misses those by nearly a fifth of their range, so the shift isn't given as a value."]}, "run_times": {"this_property": ["r²SCAN single point with electric field gradients (12 atoms, 1,183 k-points): 38 s on 16 vCPUs (Intel Xeon).", "r²SCAN single point with electric field gradients on a coarser k-mesh as a check (12 atoms, 500 k-points): 71 s on 4 vCPUs (Intel Xeon).", "r²SCAN single point (12 atoms, 500 k-points): 41 s on 16 vCPUs (AMD EPYC).", "Together these used 26 vCPU-minutes."]}}